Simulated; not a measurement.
{"formula": "Tl2Ce2PaS6", "space_group": "C2/m", "property": "Bader charges", "method": {"name": "r²SCAN+rVV10, with Bader's analysis of the density", "program": "our DFT code", "known_error": "In our tests on over 100 crystals, our DFT code's and VASP's mean charges of an element differed by 0.01 e in the median, and by about 0.3 e at most, in perchlorates, where our DFT code's match a calculation with all the electrons."}, "notes": ["A Bader charge is not an oxidation state: in a salt it's usually smaller, and in an alloy it also counts how the atoms share the space.", "Our own script averages the atoms' charges, and gives any maximum of the density on a bond between two like atoms of a non-metal or metalloid to those atoms.", "The values leave out spin–orbit coupling.", "The remaining notes are on the crystal's structure and ground state.", "Few compounds of Pa have been made, so a missing competing phase is likelier than usual.", "r²SCAN leaves the 4f electron of trivalent Ce at the Fermi level, which can make an insulator a metal. A partly filled 4f shell has several states in r²SCAN, and a calculation can end in one that is up to 0.1 eV per atom above the lowest.", "A partly filled 5f shell has several states in r²SCAN, and a calculation can end in one that is up to 0.1 eV per atom above the lowest, with another gap and another ranking of the magnetic orders.", "r²SCAN puts the filled 5f levels of protactinium too high and the empty ones too low, so the real gap may be much wider than r²SCAN's.", "The ground state's two gaps alone don't show whether spin–orbit coupling has inverted the bands.", "With spin–orbit coupling a gap in r²SCAN+rVV10 is usually too narrow, unless the bands are inverted, so it needn't be nearer the real one than the gap without.", "r²SCAN+rVV10 can choose the wrong magnetic order, or give one to a crystal that really has none."], "caution": "The crystal's structure or ground state is in some doubt; see the notes after the results.", "structure": {"cell": {"a": 7.221, "b": 12.455, "c": 7.737, "beta": 108.28}, "sites": [["Tl", "4g", 0, 0.1689, 0], ["Ce", "4h", 0, 0.3343, 0.5], ["Pa", "2c", 0, 0, 0.5], ["S", "4i", 0.2484, 0, 0.2963], ["S", "8j", 0.2262, 0.1615, 0.6997]], "relaxed_in": "r²SCAN+rVV10", "starting_structure": "a calculated one from the Alexandria database"}, "values": {"mean_charges_e": {"Tl": 0.62, "Ce": 1.87, "Pa": 2.23, "S": -1.2}, "mean_basin_volumes_Å3": {"Tl": 32.5, "Ce": 20.7, "Pa": 20.3, "S": 32.4}}, "ground_state": {"method": "r²SCAN+rVV10", "program": "our DFT code", "energy_above_hull_meV_per_atom": 71, "magnetic_order": "ferromagnetic", "kind_of_order_is_decided_in_this_method": false}, "notes_on_the_results": {"notes": ["The basins leave out 3% of the cell, where the density is under 0.001 electrons per bohr³.", "The remaining notes are on the crystal's structure and ground state.", "The ground state's moments on protactinium are the spins alone, without the orbital moments that spin–orbit coupling brings. The real moments on protactinium, and their order, may be quite different, or they may vanish.", "The magnetic order is undecided, since the lowest states are too close to rank with confidence."]}, "run_times": {"this_property": ["Our DFT code, r²SCAN+rVV10 single point with Bader charges (11 atoms, 120 k-points, spin-polarised): 1.8 min on 16 vCPUs (Intel Xeon)."]}}